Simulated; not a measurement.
{"formula": "Sr2InAl", "space_group": "P4/mmm", "property": "optical response and colour of a metal", "method": {"name": "r²SCAN", "program": "dft", "known_error": "In our tests on 21 metals, its reflectance near 633 nm missed the measured one by 4 percentage points in the median, but by 19 to 28 in copper, TiN and AuAl₂, and in an earlier test by 38 in VN."}, "notes": ["The spectrum is that of independent particles, without local fields or spin–orbit coupling. The free electrons' damping isn't calculated, but taken as 0.1 eV. The transitions between bands are smeared by 0.1 eV, and their lifetimes, which would smooth peaks and dips, are left out.", "A reflectance is a flat surface's at normal incidence, and the colour is that of its mirror reflection in daylight. They and ε are means over polarisations. The film is free-standing and has that mean ε, and the sunlight is AM1.5G. The sphere is far smaller than the wavelength, and a value for a range is a mean over photon energy. The dip is the lowest clear local minimum from 390 to 750 nm, and its place is only rough.", "The lowest plasmon is taken as the first energy at which ε₁ rises through zero with an ε₂ under 2, or under 5 if that zero is sharp. The strongest peak of energy loss can lie far higher. Over 8 eV ε₁ often grazes zero, so the plasmon can be many eV wide, and another zero could have counted. Its energy hasn't been tested against measurement."], "values": {"unscreened_plasma_energy_of_free_electrons_eV": 5.32, "least_unscreened_plasma_energy_over_polarisations_eV": 5.07, "polarisation_of_plasmon_and_onset": "none, as they are those of the mean ε", "lowest_plasmon_eV": 10.18, "interband_onset_eV": null, "reflectance_percent": {"450 nm": 67, "550 nm": 57, "633 nm": 59, "650 nm": 60}, "permittivity_at_633_nm": {"ε1": -6.4, "ε2": 13}, "dip_in_reflectance": {"wavelength_nm": 570, "reflectance_percent": 56}, "interband_ε2": {"0.5 eV": 16, "0.75 eV": 14, "1 eV": 13, "1.25 eV": 16, "1.5 eV": 18, "2 eV": 12, "3 eV": 5.1, "5 eV": 5.1}, "plasmonic_quality_−ε1/ε2_at_633_nm": 0.51, "colour_CIELAB": {"L*": 81, "a*": 2, "b*": -6, "C*": 6}, "sunlight_absorbed_by_an_opaque_piece_percent": 35, "daylight_through_a_10_nm_film_percent": 32, "width_of_hyperbolic_range_eV": 0.0, "absorption_of_a_small_sphere_in_water_um2_per_um3": {"400 to 700 nm": 26, "700 to 1350 nm": 7.3}, "mean_interband_ε2_from_800_to_2500_nm": 15}, "structure": {"cell": {"a": 3.996, "c": 8.048}, "sites": [["Sr", "2g", 0, 0, 0.2568], ["In", "1c", 0.5, 0.5, 0], ["Al", "1d", 0.5, 0.5, 0.5]], "relaxed_in": "r²SCAN", "starting_structure": "a calculated one from the Alexandria database"}, "ground_state": {"method": "r²SCAN", "program": "dft", "energy_above_hull_meV_per_atom": 102, "magnetic_order": "none"}, "notes_on_the_results": {"notes": ["The free electrons' plasma energy is 5.32 eV (5.4 across c and 5.1 along c). With the transitions between bands, the lowest plasmon lies at 10.18 eV, where the mean ε₁ rises through zero and ε₂, with the free electrons' part, is 0.34.", "Up to 8 eV, the mean ε₂ of the transitions between bands has local peaks of 19 at 1.4 eV and 5.1 at 5.0 eV. It is already over 1 at 0.3 eV, the lowest energy that is looked at, so no onset is given. A clear window, in which it stays under 1 just above the plasmon, is looked for only where the plasmon lies under 5 eV.", "Between 0.5 and 5 eV, a small sphere of it in water absorbs with its most prominent peak at 3.76 eV, where its cross-section for each volume is 98 μm² per μm³ and ε is −2.3 + 3.6i. The sphere's plasmon needs ε₁ near −3.5 and a small ε₂."]}, "run_times": {"this_property": ["r²SCAN single point with independent-particle optics (4 atoms, 486 k-points, 65 bands, k·p interpolation between the k-points): 41 s on 4 vCPUs (Intel Xeon)."]}}